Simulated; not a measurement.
{"material": "amorphous Ni₅₉Zr₃₄Cu₇", "family": "amorphous metals", "design": {"base": "Ni", "second": "Cu", "second_percent": 7, "third": "Zr", "third_percent": 34, "fourth": null, "fourth_percent": 0}, "nominal_atomic_percent": {"Cu": 7.0, "Ni": 59.0, "Zr": 34.0}, "method": "One cell of this glass, which learned potentials quenched from the melt and DFT then relaxed. One cell's values scatter about the glass's. So fast a quench leaves more disorder than a real glass has, and the composition may really crystallise or unmix. VASP then calculated the cells in r²SCAN at one k-point, without spin. A cell counts as relaxed if no force is over 0.15 eV/Å. For the moduli, our DFT code relaxed the atoms of this cell further, to a tolerance of 0.01 eV/Å, in r²SCAN at one k-point, at VASP's volume and with spin treated as in VASP. Atoms moved by up to 1.41 Å, so the moduli are of a slightly different structure from the other values'. Our DFT code then relaxed the atoms again under each of six strains, at ±1%. A cell gives no moduli if an atom then moves by over 0.15 Å. One k-point is coarse for a metal, so a finer mesh could move the moduli either way. The moduli are Voigt's averages, an upper bound. Neighbours are counted within the mean of their solid-angle shells, and their means are over the atoms. The mean bond length is over all those pairs. The check against measurements used each kind of bond's median instead, and not this mean. The formation energy is from the elements' crystals and molecules, whose runs had their own cutoff and k-meshes, with no correction.", "check_against_measurements": {"summary": "Against measurements on amorphous metals, this method's mean error, and its root-mean-square error in a change, were: density 3% high and 9% (31 cases); Young's modulus 9% low and 17% (58 cases, and 2 with no value). Over amorphous materials of all sorts, they were 1% high and 2% for 50 bond lengths, and 1% high and 13% for 53 coordination numbers. No formation energy or thermal conductivity was compared. Magnetisations were compared almost only for alloys rich in Fe, Co and Ni. The spins start parallel, so a dilute alloy can keep a moment here and really be no ferromagnet, as Co₄₅Y₅₅ did, with 0.12 T. Moduli for which DFT relaxed the atoms under strain, as here, weren't compared with measurements. In those that were, a learned potential proposed how the atoms shift, which relaxes them less fully, and so gives stiffer values. So this record's method is probably further below measured moduli, on average, than that comparison shows.", "properties": {"density": {"bar": "missed, with an error in a change of 9%, against a bar of 5.5% and 80% for predicting no change", "least_change_taken_as_resolved": "10%"}, "Young's modulus": {"bar": "unchecked", "least_change_taken_as_resolved": "22%"}}}, "atoms_in_the_cell": {"Cu": 8, "Ni": 59, "Zr": 34}, "density_g_per_cm3": 8.047, "youngs_modulus_gpa": 97.675, "mean_coordination": 11.881, "mean_bond_length_angstrom": 2.76, "formation_energy_ev_per_atom": -0.304, "bulk_modulus_gpa": 156.637, "shear_modulus_gpa": 34.982, "failures": [], "structure_from_the_learned_potential": {"cubic_cell_side_angstrom": 11.36, "positions_angstrom": {"Cu": [[1.221, 8.876, 5.203], [1.143, 9.015, 0.662], [7.948, 6.143, 8.184], [1.863, 6.835, 1.868], [8.527, 6.736, 11.204], [2.715, 7.071, 4.192], [3.498, 6.317, 6.862], [0.434, 0.103, 8.465]], "Ni": [[3.063, 10.816, 0.352], [9.046, 2.608, 7.82], [5.519, 3.871, 0.759], [10.278, 10.268, 10.154], [4.509, 1.387, 6.145], [7.263, 1.766, 9.546], [8.725, 2.536, 5.426], [4.408, 9.591, 7.933], [11.337, 8.322, 2.854], [8.931, 1.392, 3.209], [5.822, 7.741, 7.241], [1.389, 4.047, 6.934], [6.731, 7.418, 5.046], [4.87, 5.997, 4.898], [9.617, 1.397, 10.224], [0.39, 3.726, 4.753], [8.859, 8.432, 9.306], [6.011, 10.714, 6.205], [2.66, 4.823, 4.997], [10.864, 10.451, 6.321], [1.183, 0.053, 4.393], [2.169, 4.878, 0.362], [9.689, 0.359, 1.058], [4.834, 7.85, 3.028], [2.231, 1.873, 7.516], [9.62, 6.487, 2.271], [6.782, 9.867, 8.407], [2.563, 0.718, 2.439], [8.917, 6.187, 4.884], [5.001, 9.979, 10.369], [10.166, 6.113, 9.249], [6.692, 8.723, 1.155], [1.985, 7.13, 10.818], [2.304, 8.354, 7.345], [4.718, 2.207, 2.562], [5.3, 1.038, 11.0], [4.883, 3.579, 4.702], [5.905, 6.309, 0.711], [7.736, 10.913, 2.079], [3.853, 7.52, 9.052], [6.564, 3.821, 2.997], [11.076, 7.949, 10.398], [6.908, 3.771, 8.203], [9.843, 2.915, 0.936], [1.127, 6.518, 6.264], [0.434, 10.741, 2.118], [2.536, 3.514, 9.475], [0.718, 3.053, 0.126], [4.191, 11.18, 4.265], [5.134, 3.067, 9.717], [2.644, 0.949, 9.686], [5.501, 5.683, 8.162], [8.001, 4.7, 1.053], [10.475, 7.916, 5.429], [8.386, 0.06, 5.553], [6.913, 1.751, 6.917], [6.677, 5.057, 10.23], [8.86, 8.255, 3.689], [1.565, 4.138, 2.553]], "Zr": [[7.575, 10.695, 10.76], [5.114, 11.011, 1.728], [2.278, 9.558, 9.593], [8.285, 8.602, 6.587], [0.153, 1.956, 2.665], [0.232, 6.037, 3.922], [9.194, 3.999, 3.356], [4.294, 8.699, 5.52], [6.473, 1.447, 4.347], [5.033, 0.661, 8.479], [0.63, 0.448, 11.241], [2.726, 2.272, 4.552], [4.037, 8.133, 0.569], [9.647, 8.973, 1.063], [2.411, 10.964, 6.602], [11.064, 1.652, 6.017], [6.407, 7.751, 9.808], [1.41, 5.883, 8.801], [10.213, 4.991, 6.807], [10.098, 10.452, 3.93], [3.224, 2.406, 0.506], [4.125, 3.698, 7.271], [11.099, 8.508, 7.901], [4.016, 5.096, 2.59], [8.961, 0.036, 8.043], [7.005, 4.653, 5.814], [4.138, 5.328, 10.347], [0.174, 2.787, 8.964], [7.395, 2.085, 1.029], [8.854, 4.007, 9.993], [7.126, 6.449, 2.805], [2.508, 9.516, 2.958], [11.074, 5.507, 0.487], [6.766, 9.638, 3.889]]}}, "structure_relaxed_by_dft": {"cubic_cell_side_angstrom": 11.343, "positions_angstrom": {"Cu": [[1.239, 8.864, 5.155], [1.053, 8.986, 0.626], [7.983, 6.173, 8.225], [1.802, 6.811, 1.782], [8.508, 6.737, 11.164], [2.673, 7.091, 4.064], [3.497, 6.235, 6.775], [0.374, 0.113, 8.453]], "Ni": [[3.034, 10.77, 0.287], [9.104, 2.38, 7.897], [5.733, 3.851, 0.712], [10.397, 10.143, 10.204], [4.381, 1.285, 6.289], [7.309, 1.603, 9.499], [8.318, 2.68, 5.717], [4.372, 9.569, 7.977], [0.032, 8.336, 2.897], [8.84, 1.375, 3.603], [5.752, 7.633, 7.157], [1.405, 4.074, 6.852], [6.655, 7.536, 4.938], [4.827, 6.066, 4.717], [9.644, 1.311, 10.246], [0.443, 3.729, 4.714], [8.798, 8.486, 9.303], [5.819, 10.674, 6.216], [2.659, 4.826, 4.864], [10.89, 10.388, 6.323], [1.19, 0.064, 4.384], [2.209, 4.886, 0.308], [9.727, 0.421, 1.235], [4.816, 7.928, 2.971], [2.096, 1.916, 7.403], [9.628, 6.513, 2.287], [6.741, 10.053, 8.362], [2.572, 0.754, 2.375], [8.917, 6.271, 4.803], [5.116, 10.007, 10.439], [10.164, 5.909, 9.257], [6.656, 8.736, 1.058], [1.949, 7.142, 10.714], [2.272, 8.294, 7.338], [4.795, 2.222, 2.485], [5.678, 1.406, 11.214], [4.859, 3.65, 4.643], [5.932, 6.303, 0.627], [7.813, 10.801, 2.137], [3.824, 7.424, 8.962], [6.619, 3.84, 3.069], [10.949, 7.803, 10.427], [7.123, 3.719, 7.898], [10.031, 2.959, 0.802], [1.102, 6.513, 6.226], [0.432, 10.69, 2.173], [2.623, 3.459, 9.393], [0.894, 3.021, 0.054], [4.16, 11.196, 4.248], [5.387, 3.171, 9.549], [2.336, 1.019, 9.612], [5.526, 5.584, 8.143], [8.185, 4.671, 1.113], [10.457, 7.943, 5.416], [8.229, 0.023, 5.705], [6.757, 1.417, 7.192], [6.749, 5.161, 10.132], [8.792, 8.302, 3.663], [1.587, 4.134, 2.494]], "Zr": [[7.641, 10.711, 10.793], [5.149, 10.998, 1.632], [2.271, 9.547, 9.549], [8.232, 8.556, 6.58], [0.133, 1.953, 2.697], [0.239, 6.009, 3.905], [9.205, 3.97, 3.519], [4.198, 8.693, 5.506], [6.3, 1.526, 4.504], [4.715, 0.683, 8.79], [0.611, 0.462, 11.291], [2.764, 2.26, 4.495], [4.022, 8.098, 0.498], [9.595, 8.933, 1.129], [2.329, 10.955, 6.612], [10.859, 1.692, 5.939], [6.349, 7.843, 9.71], [1.446, 5.81, 8.759], [10.17, 4.97, 6.753], [10.032, 10.469, 3.979], [3.325, 2.35, 0.406], [4.131, 3.635, 7.211], [11.045, 8.37, 7.919], [4.041, 5.073, 2.465], [9.094, 11.174, 8.114], [6.931, 4.996, 5.774], [4.178, 5.282, 10.328], [0.147, 2.84, 8.952], [7.643, 2.062, 1.282], [8.732, 3.83, 10.017], [7.123, 6.479, 2.722], [2.557, 9.551, 2.88], [11.015, 5.451, 0.467], [6.666, 9.73, 3.921]]}}, "run_times": ["melt and quench on the learned potential PET-MAD-S 1.6, 6 runs (96 to 101 atoms): 3,954 to 4,822 s each on 4 vCPUs (Intel Xeon).", "tight r²SCAN relaxation in our DFT code, 6 runs (96 to 101 atoms): 31 to 85 s each on 16 vCPUs (AMD EPYC, Intel Xeon).", "r²SCAN relaxations in our DFT code at a strain of each sign, 31 runs (96 to 101 atoms): 53 to 242 s each on 16 vCPUs (AMD EPYC, Intel Xeon)."]}